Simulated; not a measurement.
{"formula": "TaSe2", "space_group": "R3m", "property": "surface energy and work function", "of": {"face": "(0 0 0 1)", "terminations": ["Se, with Ta at 1.64 Å, Se at 3.28 Å and Se at 6.33 Å beneath it as cut", "Se, with Ta at 1.66 Å beneath it as cut"]}, "method": {"name": "r²SCAN+rVV10 on a slab", "program": "dft", "known_error": "In our r²SCAN tests on four faces of Fe and Ni, work functions were 0.25 to 1.0 eV too low, and Fe's mean surface energy matched measurement; other magnets' are untested."}, "notes": ["The slab was started in the crystal's magnetic order, and no other was tried at the face.", "The surface stress is rough: in our test on one face of a metal, it went from 0.8 to 1.9 N/m with the mesh and the thickness.", "Layers, chains or molecules can stay where the learned potential left them, with forces under the limit, so the outer atoms' moves are unsure.", "The moments are sizes, for each element's outermost atoms, however deep those lie. Each is within a sphere whose radius is about 0.4 of its atom's shortest bond, so a change in that bond at the face changes the value by that alone.", "The cut breaks no bond between nearest neighbours.", "The slab's two sides differ, so its energy and stress are their means, and any pair of numbers is in the order of the terminations.", "The slab is bare and stoichiometric. A learned potential (PET-OMat) chose its cut and starting positions, from which r²SCAN+rVV10 relaxed it, with its middle held. A reconstruction may have been missed, and no other thickness was tried.", "The values leave out spin–orbit coupling."], "caution": "The crystal's structure or ground state is in some doubt; see the notes after the results.", "structure": {"cell": {"a": 3.469, "c": 38.142}, "sites": [["Ta", "3a", 0, 0, 0], ["Ta", "3a", 0, 0, 0.1662], ["Se", "3a", 0, 0, 0.2903], ["Se", "3a", 0, 0, 0.4561], ["Se", "3a", 0, 0, 0.543], ["Se", "3a", 0, 0, 0.7097]], "relaxed_in": "r²SCAN+rVV10", "starting_structure": "a calculated one from the Materials Project", "slab": {"atoms": 6, "thickness_A": 12.7, "surface_cell": {"a": 3.47, "b": 3.47, "gamma": 120.0}}}, "values": {"mean_surface_energy_J_per_m2": 0.21, "cleavage_energy_meV_per_A2": 26.2, "work_function_eV": [4.83, 5.49], "mean_tensile_surface_stress_averaged_over_directions_N_per_m": -0.1, "outer_atoms_move_out_from_slab_middle_A": [{"Se": 0.0}, {"Se": 0.01}], "moment_within_spheres_of_topmost_atoms_μB": [{"Ta": 0.01}, {"Ta": 0.36}], "their_moment_within_spheres_in_the_crystal_μB": [{"Ta": 0.02}, {"Ta": 0.34}]}, "measured": ["Measured on TaSe2 (P63/mmc): work function 5.5 eV (film, 4 layers, in-situ ultraviolet photoemission)."], "ground_state": {"method": "r²SCAN+rVV10", "program": "dft", "energy_above_hull_meV_per_atom": 9, "magnetic_order": "ferromagnetic", "kind_of_order_is_decided_in_this_method": false}, "notes_on_the_results": {"notes": ["Another cut of this face gives 0.21 J/m², as the mean of its two sides.", "The remaining notes are on the crystal's structure and ground state.", "The crystal lies 9 meV per atom above another structure of this formula, a measured one (COD 2310532) in space group P6_3/mmc.", "The magnetic order is undecided, since a rougher run with opposed spins, which are slight within the atomic spheres, ended near or below parallel spins and wasn't followed up. DFT often gives a metal weak moments that the real one lacks, so this one's may not be real.", "The ground state leaves out spin–orbit coupling, which is strong on Ta, and can change or remove the moments, and with them the order and any gap."]}, "run_times": {"this_property": ["The learned potential PET-OMat, first guess at the structure, which DFT may not use (6 atoms): 12 s on 4 vCPUs (Intel Xeon).", "The learned potential PET-OMat, screening and relaxations of candidate slabs (at most 96 atoms, 13 faces): 3.4 min on 16 vCPUs (AMD EPYC).", "r²SCAN+rVV10 relaxation in a fixed cell, 2 runs (6 atoms, 121 k-points, spin-polarised, cell with vacuum): 17 s (4 steps) and 19 s (3 steps) on 16 vCPUs (AMD EPYC).", "r²SCAN+rVV10 single point, 3 runs (6 atoms, spin-polarised): from 27 s (256 k-points, cell with vacuum) to 66 s (1,536 k-points) on 16 vCPUs (AMD EPYC), summing to 2.0 min.", "Together these used 97 vCPU-minutes.", "These runs were for 2 cuts of its faces together."]}}